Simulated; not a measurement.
{"formula": "Ca6Rh2Ag", "space_group": "Immm", "property": "plasma frequency and Fermi velocity", "method": {"name": "r²SCAN", "program": "The DFT code and BoltzTraP2 26.3.1", "known_error": "In our tests on 28 metals, its plasma frequencies missed the measured ones by 13% in the median and were mostly too high, most of all in the magnets Fe and FeSn, at 1.7 and 2.6 times the measured."}, "notes": ["BoltzTraP2 interpolated the bands from 512 irreducible k-points. The sums over the Fermi surface are at 300 K, without spin–orbit coupling. The plasma frequency is Drude's, unscreened. All electrons are taken to have one mean free path λ, which isn't calculated. Correlations that make electrons heavier are left out.", "These are the figures of the magnetic order that is given, and can change much with that order."], "caution": "The crystal's structure or ground state is in some doubt; see the notes after the results.", "values": {"plasma_frequency_eV": 2.44, "rms_fermi_velocity_1e5_m_per_s": 3.59, "resistivity_times_mean_free_path_1e-16_ohm_m2": 31.6, "lowest_plasma_frequency_eV": 2.25, "highest_plasma_frequency_eV": 2.61, "resistivity_times_mean_free_path_along_best_axis_1e-16_ohm_m2": 28.2, "resistivity_times_mean_free_path_along_worst_axis_1e-16_ohm_m2": 35.5, "spin_polarisation_of_current_percent": 12}, "structure": {"cell": {"a": 9.606, "b": 9.665, "c": 10.794}, "sites": [["Ca", "8l", 0, 0.301, 0.2424], ["Ca", "8m", 0.1755, 0, 0.1602], ["Ca", "8n", 0.2881, 0.3226, 0], ["Rh", "4g", 0, 0.1918, 0], ["Rh", "4i", 0, 0, 0.3759], ["Ag", "2b", 0, 0.5, 0.5], ["Ag", "2d", 0.5, 0, 0.5]], "relaxed_in": "r²SCAN", "starting_structure": "a calculated one from the Alexandria database"}, "ground_state": {"method": "r²SCAN", "program": "dft", "energy_above_hull_meV_per_atom": 24, "magnetic_order": "ferromagnetic"}, "notes_on_the_results": {"notes": ["The plasma frequency is 2.61 eV along c, 2.45 along a and 2.25 along b, with a root mean square of 2.44.", "The resistivity times λ is 28.2 × 10⁻¹⁶ Ω m² along c, 31.9 along a and 35.5 along b, with a harmonic mean of 31.6.", "The mean plasma frequency is 1.82 eV for the majority spin and 1.62 eV for the minority spin, which add in squares. In these sums the two spins have 0.26 and 0.23 states per eV and atom, with root-mean-square velocities of 3.67 and 3.49 × 10⁵ m/s. With one relaxation time, the current's spin polarisation is 12%, in favour of the majority spin.", "The remaining notes are on the crystal's structure and ground state.", "DFT often gives a metal weak moments that the real one lacks, so this one's may not be real."]}, "run_times": {"this_property": ["r²SCAN single point with band energies, 8 runs (18 atoms, 192 k-points, spin-polarised): from 75 s (bands at 38 k-points) to 5.0 min (bands at 320 k-points) on 16 vCPUs (AMD EPYC), summing to 20 min.", "BoltzTraP2, band interpolation and Boltzmann transport, 4 runs (18 atoms): from 3 s (15 bands, 38 irreducible k-points) to 5 s (16 bands, 512 irreducible k-points) on 4 vCPUs (Intel Xeon), summing to 15 s.", "Together these used 5.5 vCPU-hours."]}}